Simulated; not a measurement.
{"formula": "SrSb2F12", "space_group": "P-1", "property": "Mössbauer parameters", "of": {"nucleus": "121Sb"}, "method": {"name": "r²SCAN+rVV10", "program": "dft", "known_error": "In our tests its isomer shifts missed 16 measured ones by 0.5 mm/s on average, and its quadrupole couplings missed 83 measured ones of various elements, three of them Sb's, by 10% in the median."}, "notes": ["The parameters are for atoms at rest. Velocities are for the γ ray of 37.13 keV. The coupling is eQVzz, for the ground level's tabulated quadrupole moment Q of −543 mb (Stone, IAEA, INDC(NDS)-0833, 2021).", "The isomer shift is against InSb, from the density at the nucleus by a straight line that is fitted to the measured shifts of 16 sites. In our tests that line put InSb itself at +0.47 mm/s, and not at zero. How well it ranks similar crystals hasn't been tested.", "Spin–orbit coupling is left out, which can move the gradients at and beside Sb. In our tests it moved some heavy elements' by next to nothing, and Bi's in Bi₂Se₃ by over half.", "The remaining notes are on the crystal's structure and ground state.", "The gap of a halide in r²SCAN+rVV10 is typically 25 to 35% too narrow, by our tests."], "caution": "The crystal's structure or ground state is in some doubt; see the notes after the results.", "structure": {"cell": {"a": 4.785, "b": 4.815, "c": 8.762, "alpha": 100.92, "beta": 91.37, "gamma": 97.77}, "sites": [["Sr", "1a", 0, 0, 0], ["Sb", "2i", 0.4113, 0.3062, 0.7246], ["F", "2i", 0.1704, 0.9541, 0.717], ["F", "2i", 0.1295, 0.4531, 0.8615], ["F", "2i", 0.2404, 0.4049, 0.555], ["F", "2i", 0.3559, 0.3358, 0.2115], ["F", "2i", 0.3041, 0.8594, 0.3832], ["F", "2i", 0.4425, 0.7946, 0.0872]], "relaxed_in": "r²SCAN+rVV10", "starting_structure": "a guess, made by putting other elements into another crystal's structure, and relaxing or resizing it with learned potentials"}, "values": {"sites": {"Sb": {"isomer_shift_mm_per_s": 9.85, "quadrupole_coupling_mm_per_s": -1.56, "Vzz_1e21_V_per_m2": 3.56, "asymmetry": 0.61, "Vzz_axis": "at 78° to its shortest bond (to F)"}}}, "ground_state": {"method": "r²SCAN+rVV10", "program": "dft", "energy_above_hull_meV_per_atom": 0, "magnetic_order": "none"}, "notes_on_the_results": {"notes": ["By Löwdin's projections, Sb's valence shell holds 0.87 s and 1.47 p electrons, of which the p orbital along the axis of Vzz holds 0.49 electrons, and the two across it 0.49 each on average. These counts move charge from anions to cations, so they compare only between sites with like neighbours, and to about 0.03 electron. In our tests an imbalance of under 0.2 electron followed the gradient poorly. In a few test crystals an s electron was worth about −19 mm/s of shift, and a p electron +1.", "The remaining notes are on the crystal's structure and ground state.", "The crystal's relaxation moved far from the starting structure."]}, "run_times": {"this_property": ["r²SCAN+rVV10 single point with electric field gradients (15 atoms, 216 k-points): 13 s on 16 vCPUs (AMD EPYC).", "r²SCAN+rVV10 single point (15 atoms, 216 k-points): 14 s on 16 vCPUs (AMD EPYC).", "Together these used 7.2 vCPU-minutes."]}}